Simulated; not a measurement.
{"formula": "Fe4Al3Si", "space_group": "P4/mmm", "property": "orbital make-up of the electronic states", "method": {"name": "r²SCAN, with Löwdin's projections of the states", "program": "our DFT code", "known_error": "In our tests on 61 crystals, our DFT code and VASP agreed within 0.05 eV on a centre and 1 point on a share nine times in ten, but another choice of orbitals often changes a share by 10 to 60% of itself, and typically moves a centre by 0.1 eV, or by 0.3 for an early metal's d and 0.7 for a metal's p."}, "notes": ["Our DFT code projects the states on free atoms' orbitals, made orthogonal by Löwdin's method, and our own script averages over energy, so counts and shares are approximate.", "A shell's centre is the mean energy of the middle 80% of its filled states, over all its element's atoms, and its marks are the means around their 10% and 90% points. Its count includes its share of the bonds, so a formally empty shell has one too.", "Energies are from the Fermi level, and states are counted down to −12 eV, or −17 for Al 3p and Si 3p. A shell may have gaps between its marks, so its centre is a mean and needn't be a level. Weight in a distant band can pull a mark far out, and the centre too.", "Densities of states are of both spins, and are converged to about 5%, except beside narrow peaks and in dips. Those at the Fermi level are averaged over about 0.1 eV, so beside a steep edge they take in its tail.", "The rest of the states lies in shells that aren't named, such as most elements' outer s, or in no orbital, as between the atoms. Most metals' empty p shells aren't projected on, so their neighbours' counts and shares take in part of that weight.", "The remaining notes are on the crystal's structure and ground state.", "r²SCAN puts the magnetic metals Cr, Fe and Co too low in energy beside many of their compounds, so one that has been made can seem unstable, most of all where that element is among its competing phases.", "r²SCAN can give a metal moments that are too large, or that the real one lacks, and can choose the wrong order."], "values": {"filled_shells": {"Fe 3d": {"electrons_per_atom": 7.0, "centre_eV": -2.21, "lower_mark_eV": -4.6, "upper_mark_eV": -0.5}, "Al 3p": {"electrons_per_atom": 2.4, "centre_eV": -4.19, "lower_mark_eV": -8.2, "upper_mark_eV": -1.2}, "Si 3p": {"electrons_per_atom": 2.8, "centre_eV": -5.07, "lower_mark_eV": -9.1, "upper_mark_eV": -1.7}}, "states_at_the_fermi_level_per_eV_per_atom": 0.38, "mean_states_per_eV_per_atom_in_ranges_from_the_fermi_level": {"−1.5 to 0 eV": 1.01, "−0.3 to 0 eV": 0.78, "0 to 0.3 eV": 0.29, "0 to 1.5 eV": 0.54}, "shares_at_the_fermi_level_percent": {"Fe 3d": 79, "Al 3p": 10, "Si 3p": 2, "the rest": 8}, "states_at_the_fermi_level_per_eV_per_atom_of_its_element": {"Fe 3d": 0.61, "Al 3p": 0.11, "Si 3p": 0.064}}, "structure": {"cell": {"a": 2.743, "c": 12.611}, "sites": [["Fe", "2g", 0, 0, 0.1407], ["Fe", "2g", 0, 0, 0.3947], ["Al", "1c", 0.5, 0.5, 0], ["Al", "2h", 0.5, 0.5, 0.2784], ["Si", "1d", 0.5, 0.5, 0.5]], "relaxed_in": "r²SCAN", "starting_structure": "a calculated one from the Alexandria database"}, "ground_state": {"method": "r²SCAN", "program": "our DFT code", "energy_above_hull_meV_per_atom": 30, "magnetic_order": "antiferromagnetic"}, "notes_on_the_results": {"notes": ["Within 1.5 eV of the Fermi level the density of states, per eV and atom and averaged over about 0.1 eV, is highest (1.31) at −1.45 eV. It stays above half of that from −2.33 to −0.08 eV. Within 1.5 eV of the Fermi level it is lowest (0.27) at +0.20 eV."]}, "run_times": {"this_property": ["Our DFT code, r²SCAN single point with density of states (16 atoms, 507 k-points, 1,728-point k-mesh for the density of states, spin-polarised): 52 s on 16 vCPUs (Intel Xeon)."]}}